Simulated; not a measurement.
{"formula": "ZnGa2GeN4", "space_group": "I-42m", "property": "point defect", "of": {"defect": "Zn vacancy"}, "method": {"name": "DD-RSH-CAM supercell at one k-point, with the atoms held where r²SCAN left them after a search in PBEsol, and corrected for its size", "program": "VASP 6.6.1, with our DFT code for the band gap and the permittivities, and pydefect 0.10.1 for the correction", "known_error": "This sort of defect wasn't checked systematically, but donors' levels deeper than 0.1 eV were 0.4 eV from measured ones on average, and anion vacancies' 0.2 eV."}, "notes": ["Charges from +4 to −2 were calculated, in a supercell of 80 atoms whose images lie 10.0 Å apart. There, at one mean-value k-point, away from Γ, VASP relaxed 39 defect structures with PBEsol, and then, with r²SCAN, the best at each charge that the defect held. A relaxation stops, often at its first step in the second functional, once it is predicted to gain under 4 meV more in the first or 8 meV in the second, and that gain is counted. One that runs out of steps may have up to 50 meV left. The size correction (after Kumagai and Oba) uses a static permittivity of 9.9 to 10.1 by axis.", "The remaining notes are on the crystal's structure and ground state.", "The gap in r²SCAN is typically 20 to 30% too narrow, by our tests."], "caution": "Some of these results are doubtful; see the notes after them.", "values": {"host_band_gap_eV": 3.43, "stable_charges": null, "transition_levels": [{"charges": "+4/+1", "above_valence_band_eV": null, "below_conduction_band_eV": null}, {"charges": "+1/-1", "above_valence_band_eV": null, "below_conduction_band_eV": null}, {"charges": "-1/-2", "above_valence_band_eV": 2.02, "below_conduction_band_eV": 1.41}]}, "structure": {"cell": {"a": 4.524, "c": 8.867}, "sites": [["Zn", "2a", 0, 0, 0], ["Ga", "4d", 0, 0.5, 0.25], ["Ge", "2b", 0, 0, 0.5], ["N", "8i", 0.234, 0.234, 0.3748]], "relaxed_in": "r²SCAN", "starting_structure": "a calculated one from the Alexandria database"}, "ground_state": {"method": "r²SCAN", "program": "our DFT code", "energy_above_hull_meV_per_atom": 6, "magnetic_order": "none"}, "notes_on_the_results": {"notes": ["VASP then ran DD-RSH-CAM on eight of the defect's structures and on the perfect cell, with the atoms held. Those are the states that were stable in r²SCAN or might become so, and the hybrid hasn't tested any other charge. The valence-band top is the perfect cell's highest level, moved by r²SCAN's step from its k-point to the true top, and the gap of 3.4 eV is DD-RSH-CAM's by our DFT code. DD-RSH-CAM's share of exact exchange falls from 100% at short range to 18% at long range, which is the inverse of the crystal's electronic permittivity, and is half way between at 0.3 Å.", "A carrier that is widely spread in r²SCAN isn't shown to be localised in the hybrid. In so small a cell its exchange with itself and the size correction then make its level too deep, so that isn't settled.", "As the Fermi level rises through the gap, the defect's charge seems to go from +4 to +1, then −1, then −2. (+4/+1) isn't settled, and came out 0.22 eV above the valence-band top and 3.21 eV below the conduction-band bottom. It takes more than one electron at once (negative U), and there the charge +3 lies 0.63 eV higher and +2 lies 0.55 eV higher. (+1/−1) isn't settled, and came out 1.34 eV above the valence-band top and 2.10 eV below the conduction-band bottom. It takes more than one electron at once (negative U), and there the charge 0 lies 0.22 eV higher. (−1/−2) lies 2.02 eV above the valence-band top and 1.41 eV below the conduction-band bottom.", "Counting from the valence-band top, the study from r²SCAN's energies, in HSE06's gap of 3.0 eV, has (+4/+2) unsettled at 0.15 eV; (+2/−1) unsettled at 0.32 eV; (−1/−2) at 1.55 eV. That puts (−1/−2) 1.44 eV below HSE06's conduction-band bottom. That study's energy at a charge of −1 isn't plain r²SCAN's, whose self-interaction tends to spread a carrier. The trapped hole's energy is taken from its orbital, as calculated in the same structure without that carrier. Not all of that study's levels are settled.", "At a charge of −2, its 4 nearest N (at first 2.03 Å away) move about 0.1 Å outwards. At a charge of −1, with one unpaired electron and 72% of the atoms' spin on one N, its 4 nearest N (at first 2.03 Å away) move about 0.1 Å outwards. At a charge of +1, with one unpaired electron and 76% of the atoms' spin on three N, its 4 nearest N (at first 2.03 Å away) move by up to 0.2 Å outwards. At a charge of +4, one N atom nearby moves 2.2 Å, into the empty site, and then has 3 N at 1.53 to 1.60 Å.", "At a charge of 0, DD-RSH-CAM leaves a force of 1.7 eV/Å, net of any in the perfect cell, on an atom of a localised state that misses being stable by 0.22 eV, so that state might gain up to some tenths of an eV by relaxing. With self-interaction taken out, the study in r²SCAN traps a hole 1.55 eV from the valence-band top, at a charge of −1. Methods can differ by half an eV or more on such a carrier, even on one structure.", "At a charge of 0 or above, the vacancy's holes can bond the anions around it in many ways. So further starting structures brought those anions together, or moved one towards the empty site. The most promising new structures, if any, were also relaxed in r²SCAN, and count where it finds them clearly lower. A still lower one isn't ruled out. That near the valence-band top, and at so high a charge, (+4/+1) may not lie in the gap at all, given the error of the correction for the cell's size.", "At a charge of +4 it has in effect become N on Zn's site beside a vacancy of N. No barrier to that change was calculated, so a plain vacancy may persist, with other levels. Only the nearest neighbours are listed, so longer bonds may be left out.", "The study in r²SCAN has these doubts, which the hybrid hasn't tested. With the Fermi level at the valence-band top, Ga on Zn's site and a distant vacancy of Ga together cost 2.1 eV less, so there this vacancy may turn into such a pair."]}, "run_times": {"this_property": ["Our DFT code, r²SCAN DFPT permittivity and Born charges with their ground state (8 atoms, 147 k-points, further k-points of its own for the field's response): 20 s on 4 vCPUs (AMD EPYC).", "Our DFT code, RPA@r²SCAN dielectric matrix at one q-point with its ground state (8 atoms, 9 k-points, 815 empty bands, 150 eV screening cutoff): 16 s on 4 vCPUs (AMD EPYC).", "Our DFT code, DD-RSH-CAM single point (8 atoms, 5×5×5 k-mesh): 13 s on 16 vCPUs (AMD EPYC).", "Our DFT code, r²SCAN single point (8 atoms, 5×5×5 k-mesh): 7 s on 4 vCPUs (AMD EPYC).", "Our DFT code, HSE06 single point (8 atoms, 5×5×5 k-mesh): 13 s on 16 vCPUs (AMD EPYC).", "Our DFT code, r²SCAN single point with band energies (8 atoms, 245 k-points, bands at 4 k-points): 8 s on 4 vCPUs (AMD EPYC).", "Our DFT code, r²SCAN DFPT Γ-point phonons, permittivity and Born charges with their ground state (8 atoms, 147 k-points, further k-points of its own for the field's response): 83 s on 4 vCPUs (Intel Xeon Platinum 8488C).", "pydefect, finite-size charge corrections, 53 runs: 2 to 3 s each on 4 vCPUs, summing to 2.1 min.", "Its runs, timed or not, include those on the perfect crystal, and the semilocal search for the defect's structures."]}}